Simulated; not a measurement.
{"formula": "KNdS2", "space_group": "R-3m", "property": "point defect", "of": {"defect": "Zr on Nd's site"}, "method": {"name": "DD-RSH-CAM supercell at one k-point, with the atoms held where r²SCAN+rVV10 left them after a search in PBEsol, and corrected for its size", "program": "VASP 6.6.1, with our DFT code for the band gap and the permittivities, and pydefect 0.10.1 for the correction", "known_error": "Seventeen donors' levels were 0.19 eV from measured ones on average, but the six deeper than 0.1 eV were 0.4 off and the worst 1.7."}, "notes": ["Charges from +1 to −1 were calculated, in a supercell of 48 atoms whose images lie 11.3 Å apart. There, at one mean-value k-point, away from Γ, VASP relaxed ten defect structures with PBEsol, and then, with r²SCAN+rVV10, the best at each charge that the defect held. A relaxation stops, often at its first step in the second functional, once it is predicted to gain under 4 meV more in the first or 8 meV in the second, and that gain is counted. One that runs out of steps may have up to 50 meV left. The size correction (after Kumagai and Oba) uses a static permittivity of 7.2 to 14.5 by axis.", "The remaining notes are on the crystal's structure and ground state.", "Nd is calculated as trivalent, with its 4f electrons held in the core, so their moment and levels are left out. Its PAW file is pslibrary's, regenerated with an added f projector that was set by agreement with VASP.", "The gap in r²SCAN+rVV10 is usually too narrow, but the 4f levels that are left out, above all Pr's and Tb's, can really lie inside a wide gap, and make the real one narrower still."], "caution": "Some of these results are doubtful; see the notes after them.", "values": {"stable_charges": null, "transition_levels": null}, "structure": {"cell": {"a": 4.17, "c": 21.857}, "sites": [["K", "3a", 0, 0, 0], ["Nd", "3b", 0, 0, 0.5], ["S", "6c", 0, 0, 0.237]], "relaxed_in": "r²SCAN+rVV10", "starting_structure": "a measured one from the Crystallography Open Database"}, "ground_state": {"method": "r²SCAN+rVV10", "program": "our DFT code", "energy_above_hull_meV_per_atom": 0, "magnetic_order_without_4f_moments": "none"}, "notes_on_the_results": {"notes": ["VASP then ran DD-RSH-CAM on four of the defect's structures and on the perfect cell, with the atoms held. Those are the states that were stable in r²SCAN or might become so, with any other spin that lay lowest in PBEsol but that neither of the two could hold, and the hybrid hasn't tested any other charge. The valence-band top is the perfect cell's highest level, moved by r²SCAN's step from its k-point to the true top, and the gap of 3.9 eV is DD-RSH-CAM's by our DFT code. The 4f electrons of Nd are held in the core, so any band edge, level or trapping that they would bring is left out. DD-RSH-CAM's share of exact exchange falls from 100% at short range to 22% at long range, which is the inverse of the crystal's electronic permittivity, and is half way between at 0.4 Å.", "Its levels in DD-RSH-CAM aren't settled, since at a charge of −1 a carrier has a wide orbital, which in so small a cell gains up to 0.4 eV too much by exchange with itself.", "Counting from the valence-band top, the study from r²SCAN+rVV10's energies, in HSE06's gap of 3.1 eV, has (+1/0) at 2.53 eV. That puts (+1/0) 0.60 eV below HSE06's conduction-band bottom. That study's energy at a charge of 0 isn't plain r²SCAN's, whose self-interaction tends to spread a carrier. The trapped electron's energy is taken from its orbital, as calculated in the same structure without that carrier.", "These further numbers aren't settled. By DD-RSH-CAM's own states, at +1, 0 and −1, (+1/0) lies 0.57 eV below the conduction-band bottom, and (0/−1) lies 0.06 eV below the conduction-band bottom. The energy of so spread an electron depends on the cell. At its one k-point, the perfect crystal's lowest empty level lies 0.05 eV above the conduction-band bottom, and the electron gains up to 0.36 eV by exchange with itself.", "The remaining notes are on the crystal's structure and ground state.", "Learned potentials relaxed some other structures of this formula and put them higher, and DFT didn't calculate them, so one may still be lower."]}, "run_times": {"this_property": ["Our DFT code, r²SCAN DFPT permittivity and Born charges with their ground state (4 atoms, 108 k-points, 144-point k-mesh for the field's response in a reduced basis, 400-point k-mesh for the sum of the electric susceptibility): 47 s on 4 vCPUs (AMD EPYC).", "Our DFT code, RPA@r²SCAN dielectric matrix at one q-point with its ground state (4 atoms, 4 k-points, 985 empty bands, 150 eV screening cutoff): 8 s on 16 vCPUs (Intel Xeon).", "Our DFT code, DD-RSH-CAM single point (4 atoms, 108 k-points): 18 s on 16 vCPUs (Intel Xeon).", "Our DFT code, r²SCAN single point, 2 runs (4 atoms): 9 s (108 k-points) and 13 s (392 k-points) on 4 vCPUs (Intel Xeon).", "Our DFT code, r²SCAN single point with band energies, 3 runs (4 atoms): from 6 s (108 k-points, bands at 8 k-points) to 12 s (196 k-points, bands at 4 k-points) on 4 vCPUs (Intel Xeon), summing to 28 s.", "Our DFT code, HSE06 single point (4 atoms, 108 k-points): 22 s on 16 vCPUs (Intel Xeon).", "Our DFT code, r²SCAN DFPT Γ-point phonons, permittivity and Born charges with their ground state (4 atoms, 108 k-points, 144-point k-mesh for the field's response in a reduced basis, 400-point k-mesh for the sum of the electric susceptibility): 4.4 min on 4 vCPUs (Intel Xeon).", "pydefect, finite-size charge corrections, 19 runs: 2 to 4 s each on 4 vCPUs, summing to 54 s.", "Its runs, timed or not, include those on the perfect crystal, and the semilocal search for the defect's structures."]}}